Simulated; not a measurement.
{"fragment": "Al(CH3CH(CH2)CH3)2(acac)", "formula": "AlC13H25O2", "abbreviations": {"CH3CH(CH2)CH3": "isobutyl, C4H9", "acac": "acetylacetonate, C5H7O2"}, "face": "η₂-CuAl(001)", "about": "Part of a network of reactions for the thermal atomic layer deposition of CuAl on itself. The slab was cut from the crystal at rev-vdW-DF2's lattice (a = 12.064, b = 4.085, c = 6.914 Å), and is 11.3 Å thick, with its lowest 70% of atoms held and Al and Cu outermost. That cell is monoclinic, with β = 124.9°. In rev-vdW-DF2 it had the lowest surface energy of 43 endings of 6 low-index faces that aren't polar, each in its smallest cell, at chemical potentials midway between those of the film's equilibria with its two neighbouring solids. In rev-vdW-DF2's tests of this slab with Cl, CO and an adatom, a finer k-mesh than the energies' moved an energy of adsorption by up to 0.02 eV (1.6%), a wider cell (where the site was the same) by 0.01 eV (1.1%), and more held layers by 0.05 eV (3.6%), where the percentages are of those energies' mean size. The film is taken to be this form of the crystal, though it may grow in another, or be amorphous.", "method": "Plane-wave PAW DFT. rev-vdW-DF2 made the structures and vibrations, from starts that learned potentials proposed, and r²SCAN+rVV10, optB88-vdW and RPBE are single points on those structures. optB88-vdW is close kin to rev-vdW-DF2, so their agreement shows little, and RPBE has no dispersion, so it binds large fragments too weakly. A star marks what is adsorbed. Each fragment is alone in its cell on a clean face, where a film that grows is crowded and rough. Energies are electronic, with no zero-point energy unless they say so. The slab is Al72Cu66, with its lowest 96 atoms held, in a cell of 1.48 nm² by 32.5 Å, with a dipole correction. Its k-mesh is 2×2 shifted for structures and 3×3 shifted for energies, which are extrapolated from a Gaussian smearing of 0.2 eV. Each energy had a search for lower electronic states. rev-vdW-DF2's also tested for a magnet, and the other methods have spin only where it found one. Free molecules and solids were relaxed in rev-vdW-DF2 too, in cells and meshes of their own, and each method has one cutoff for them and the slab. Atoms count as bonded within 1.22 times the sum of their covalent radii plus 0.1 Å, and hollows of different stacking aren't told apart. Wavenumbers are with the slab held still, so by the reduced mass the stretch of a bond to one of its atoms is too low, by up to about half where that atom is much the lighter.", "search": "The learned potential PET-MAD relaxed 112 starts, which were made by docking it at random sites. It then tried 96 changes to the lowest. Another learned potential relaxed 144 more starts. DFT relaxed 4 of the proposed structures.", "known_errors": ["Against 9 binding energies of H, O and small molecules on Ru, Rh and Ir, derived from measurements, the mean absolute error was 0.33 eV (29% of the mean size) in rev-vdW-DF2, 0.49 (43%) in r²SCAN+rVV10, 0.33 (29%) in optB88-vdW and 0.29 (25%) in RPBE. In rev-vdW-DF2, all of them were too strong. RPBE's error is mostly that of NH₃ and two alkanes, which it binds too weakly or not at all. In rev-vdW-DF2, 7 differences between them of over 0.2 eV (0.61 on average) were 25% off, and 100% had the right sign. So rev-vdW-DF2 missed our pass mark (0.2 eV and 25%, with differences under 50% off and 85% right in sign). Trends between faces are barely tested. No measured case had a halogen, a precursor or a large ligand, or was on Mo or a compound.", "In all 26 whole reactions that were checked against tabulated enthalpies (of metal halides, carbonyls and RuO₄), all four methods put the way from the gaseous precursor to the film too far uphill, by a mean 1.6 to 1.9 eV a molecule (47% to 57% of the mean size). Their spread doesn't show this error, and how it's shared among the steps is unknown.", "A random 75 early fragments were searched again, about three times as hard and from another seed. In rev-vdW-DF2 that found a state over 0.1 eV lower (3% of a mean formation energy) in 6 of them, by at most 0.8 eV. The larger ones among them had had about 50 to 65 starts on PET-MAD, where later ones have 112."], "first_starts_that_became_something_else_on_PET-MAD": {"Al(CH3CH(CH2)CH3)(acac)* + CH3CH(CH2)CH3*": 11}, "adsorption_energy_eV": {"reaction": "Al(CH3CH(CH2)CH3)2(acac)(g) → Al(CH3CH(CH2)CH3)2(acac)*", "rev-vdW-DF2": -2.44, "r²SCAN+rVV10": -2.58, "optB88-vdW": -2.74, "RPBE": -0.16, "range": "2.58 eV, 130% of their mean size (0.30 eV without RPBE)", "signs": "agree"}, "formation_energy_eV": {"reaction": "Al(solid) + 13 CH4(g) + 2 H2O(g) → Al(CH3CH(CH2)CH3)2(acac)* + 15.5 H2(g)", "rev-vdW-DF2": 6.1, "r²SCAN+rVV10": 7.19, "optB88-vdW": 5.39, "RPBE": 10.76, "range": "5.37 eV, 73% of their mean size (1.80 eV without RPBE)", "signs": "agree"}, "desorption": {"about": "Whole, by detailed balance with an ideal gas, assuming that every collision sticks with no barrier, on 15 sites a nm². It may react sooner. The adsorbate's atoms vibrate harmonically on a rigid slab, with imaginary modes and those under 50 cm⁻¹ raised to that, which understates the entropy of what is loosely bound.", "°C": [200, 300, 400], "rev-vdW-DF2_zero_point_change_on_adsorbing_eV": -0.02, "free_energy_of_adsorption_at_10_Pa_eV": {"rev-vdW-DF2": [-0.81, -0.46, -0.12], "r²SCAN+rVV10": [-0.95, -0.61, -0.27], "optB88-vdW": [-1.11, -0.76, -0.42]}, "log10_rate_constant_per_s": {"rev-vdW-DF2": [-4.9, -0.4, 2.7], "r²SCAN+rVV10": [-6.4, -1.7, 1.7], "optB88-vdW": [-8.1, -3.0, 0.5], "range": [3.2, 2.6, 2.2]}, "unbound_at_this_structure_or_too_weakly_bound_for_a_rate_in": ["RPBE"]}, "in_rev-vdW-DF2": {"bonded": "O to 1 Al (×2); C to 1 Al", "bonds_to_the_slab_Å": {"O33–Al(s)": [1.92], "C36–Al(s)": [2.13], "O41–Al(s)": [1.87]}, "own_bonds_Å": {"Al1–C2": 1.98, "C2–C5": 1.55, "C5–C7": 1.53, "C5–C11": 1.53, "Al1–C15": 2.0, "C15–C18": 1.54, "C18–C20": 1.53, "C18–C24": 1.53, "C28–C32": 1.49, "Al1–O33": 1.88, "C32–O33": 1.42, "C32–C34": 1.36, "C34–C36": 1.48, "C36–C37": 1.52, "Al1–O41": 1.89, "C36–O41": 1.5}, "bader_charge_e": -1.71, "bader_charges_e": {"Al1": 2.36, "C2": -0.65, "C5": 0.09, "C7": 0.02, "C11": 0.03, "C15": -0.64, "C18": 0.08, "C20": 0.02, "C24": 0.02, "C28": 0.04, "C32": 0.36, "O33": -1.42, "C34": -0.07, "C36": -0.11, "C37": 0.03, "O41": -1.42}, "work_function_eV": {"clean": 4.1, "with_it": 3.88}, "largest_move_of_a_slab_atom_Å": 0.42, "wavenumbers_cm-1": "38 43 50 53 67 78 83 89 104 126 131 139 158 167 190 196 212 231 232 239 247 252 264 270 280 285 338 349 361 382 387 394 406 413 435 469 540 552 567 611 656 667 687 704 723 795 803 825 838 893 894 913 920 928 933 937 960 987 994 1003 1011 1016 1043 1047 1115 1136 1145 1151 1162 1172 1177 1188 1272 1283 1295 1304 1309 1344 1346 1347 1352 1359 1367 1369 1392 1404 1412 1423 1426 1427 1433 1437 1441 1441 1448 1450 1453 1591 2717 2890 2895 2901 2906 2912 2913 2915 2916 2924 2932 2938 2952 2969 2971 2974 2977 2983 2989 2991 2994 2998 2999 3024 3055", "poses_and_their_eV_above_it_on_the_structures_mesh": [["O to 1 Al (×2); C to 1 Al", 0.0], ["C to 1 Cu; O to 1 Al (×2); C to 1 Al", 0.07], ["O to 1 Al (×2); C to 1 Al; C to 1 Cu", 0.09]], "structure_Å": "Al1 0.00 0.00 2.94; C2 0.19 -0.52 4.84; H3 0.95 -1.32 4.98; H4 0.59 0.34 5.41; C5 -1.14 -0.97 5.48; H6 -1.85 -0.13 5.44; C7 -1.77 -2.15 4.73; H8 -1.97 -1.91 3.67; H9 -2.73 -2.44 5.19; H10 -1.11 -3.03 4.75; C11 -0.95 -1.33 6.96; H12 -1.90 -1.62 7.44; H13 -0.53 -0.48 7.52; H14 -0.25 -2.18 7.07; C15 -1.44 1.37 2.68; H16 -1.14 1.94 1.76; H17 -2.43 0.92 2.47; C18 -1.55 2.40 3.82; H19 -1.67 1.85 4.77; C20 -0.28 3.25 3.92; H21 -0.11 3.80 2.98; H22 -0.36 3.99 4.73; H23 0.62 2.64 4.10; C24 -2.78 3.30 3.65; H25 -2.71 3.88 2.71; H26 -2.87 4.02 4.48; H27 -3.71 2.71 3.60; C28 3.62 1.01 3.23; H29 3.20 1.41 4.17; H30 3.89 1.88 2.61; H31 4.53 0.44 3.47; C32 2.61 0.14 2.55; O33 1.46 0.85 2.11; C34 2.60 -1.21 2.58; H35 3.47 -1.69 3.03; C36 1.60 -2.16 2.03; C37 1.42 -3.42 2.86; H38 1.02 -3.20 3.86; H39 2.38 -3.95 2.97; H40 0.71 -4.10 2.36; O41 0.27 -1.51 1.83; Al(s) 1.55 1.24 0.23; Al(s) 2.63 -2.58 0.21; Al(s) -0.57 -1.67 0.17"}, "run_times": ["a search for a fragment's poses with the learned potential PET-MAD (179 atoms): 2,216 s on 16 vCPUs (AMD EPYC).", "relaxations with a learned potential, and not DFT (179 atoms): 54 s on one shared H100.", "rev-vdW-DF2 relaxation of a slab, 5 runs (138 to 179 atoms): 83 to 2,234 s each on 16 vCPUs (AMD EPYC, Intel Xeon).", "rev-vdW-DF2 single point on a slab, with a search for lower electronic states, 2 runs (138 atoms): 90 to 784 s each on 16 vCPUs (AMD EPYC).", "r²SCAN+rVV10 single point on a slab, with a search for lower electronic states, 2 runs (138 to 179 atoms): 339 to 437 s each on 16 vCPUs (AMD EPYC).", "optB88-vdW single point on a slab, with a search for lower electronic states, 2 runs (138 to 179 atoms): 152 to 161 s each on 16 vCPUs (AMD EPYC).", "RPBE single point on a slab, with a search for lower electronic states, 2 runs (138 to 179 atoms): 117 to 303 s each on 16 vCPUs (AMD EPYC, Intel Xeon).", "a run of the DFT code that needed more memory, 2 runs (179 atoms): 1,076 to 3,129 s each on 16 vCPUs (AMD EPYC, Intel Xeon).", "rev-vdW-DF2 single point on a slab, with a search for lower electronic states, 2 runs (179 atoms): 401 to 629 s each on 32 vCPUs (AMD EPYC).", "rev-vdW-DF2 force constants of an adsorbate by finite differences in the DFT code, 7 runs (179 atoms): 1,209 to 3,027 s each on 16 vCPUs (AMD EPYC, Intel Xeon)."]}